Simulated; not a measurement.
{"formula": "C11H9F2NO3", "space_group": "P2_1", "property": "Bader charges", "method": {"name": "r²SCAN+rVV10, with Bader's analysis of the density", "program": "our DFT code", "known_error": "In our tests on over 100 crystals, our DFT code's and VASP's mean charges of an element differed by 0.01 e in the median, and by about 0.3 e at most, in perchlorates, where our DFT code's match a calculation with all the electrons."}, "notes": ["Sites are numbered by element in the order of the structure's list, and are given only where an element's atoms differ by 0.05 e or more.", "A Bader charge is not an oxidation state: in a salt it's usually smaller, and in an alloy it also counts how the atoms share the space.", "Our own script averages the atoms' charges, and gives any maximum of the density on a bond between two like atoms of a non-metal or metalloid to those atoms.", "The remaining notes are on the crystal's structure and ground state.", "In a crystal of molecules, the gap in r²SCAN+rVV10 was typically 35 to 45% narrower than by G₀W₀ in our tests."], "values": {"mean_charges_e": {"C": 0.46, "H": 0.15, "O": -1.25, "N": -1.31, "F": -0.68}, "charges_of_unlike_sites_e": {"C1": -0.01, "C2": 0.02, "C3": 0.01, "C4": 0.53, "C5": 0.52, "C6": 0.01, "C7": 1.68, "C8": 0.49, "C9": 0.33, "C10": 1.49, "C11": -0.03, "H1": 0.08, "H2": 0.1, "H3": 0.1, "H4": 0.09, "H5": 0.65, "H6": 0.06, "H7": 0.09, "H8": 0.08, "H9": 0.11}, "mean_basin_volumes_Å3": {"C": 8.6, "H": 5.5, "O": 17.6, "N": 11.1, "F": 15.8}}, "structure": {"cell": {"a": 6.857, "b": 10.388, "c": 7.023, "beta": 100.4}, "sites": [["C", "2a", 0.0492, 0, 0.1679], ["C", "2a", 0.09, 0.0752, 0.0164], ["C", "2a", 0.1354, 0.8794, 0.2067], ["C", "2a", 0.2178, 0.0279, 0.9022], ["C", "2a", 0.263, 0.8363, 0.0892], ["C", "2a", 0.2855, 0.3267, 0.3248], ["C", "2a", 0.2817, 0.4308, 0.4766], ["C", "2a", 0.3068, 0.9078, 0.9348], ["C", "2a", 0.3506, 0.3821, 0.1429], ["C", "2a", 0.3799, 0.7654, 0.6848], ["C", "2a", 0.4411, 0.2237, 0.396], ["H", "2a", 0.0207, 0.1679, 0.9832], ["H", "2a", 0.0546, 0.5354, 0.7456], ["H", "2a", 0.1051, 0.8201, 0.3249], ["H", "2a", 0.1349, 0.288, 0.2897], ["H", "2a", 0.1875, 0.6035, 0.503], ["H", "2a", 0.2846, 0.3313, 0.0105], ["H", "2a", 0.3197, 0.4844, 0.1228], ["H", "2a", 0.3975, 0.1282, 0.3376], ["H", "2a", 0.4754, 0.2167, 0.5532], ["O", "2a", 0.1761, 0.5319, 0.4037], ["O", "2a", 0.2087, 0.7229, 0.6429], ["O", "2a", 0.3633, 0.4221, 0.6448], ["N", "2a", 0.4347, 0.8589, 0.8165], ["F", "2a", 0.2569, 0.0978, 0.7534], ["F", "2a", 0.3489, 0.7202, 0.12]], "relaxed_in": "r²SCAN+rVV10", "starting_structure": "a measured one from the Crystallography Open Database"}, "ground_state": {"method": "r²SCAN+rVV10", "program": "our DFT code", "energy_above_hull_meV_per_atom": 256, "magnetic_order": "none"}, "notes_on_the_results": {"notes": ["The basins leave out 3% of the cell, where the density is under 0.001 electrons per bohr³.", "The remaining notes are on the crystal's structure and ground state.", "Its volume ends 5% smaller than in the measured structure from which it began. The calculation leaves out thermal and zero-point expansion."]}, "run_times": {"this_property": ["Our DFT code, r²SCAN+rVV10 single point with Bader charges (52 atoms, 90 k-points): 51 s on 16 vCPUs (Intel Xeon)."]}}